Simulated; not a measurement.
{"property": "core-level binding energies and their shifts (XPS)", "surface": "β-Si₃N₄(0001) with 6.0 NH₂ and 6.0 NH per nm²", "species": "What this step leaves on the surface.", "step": "First ligand exchange, on β-Si₃N₄(0001) with 6.0 NH₂ and 6.0 NH per nm²: SiH(NMe₂)₃ binds at N–H and loses NMe₂ as HNMe₂", "equation": "N–H* + SiH(NMe₂)₃ → N–SiH(NMe₂)₂* + HNMe₂", "notation": "A star marks what is bound to the surface. NMe₂ is dimethylamido.", "molecules": ["SiH(NMe₂)₃, tris(dimethylamino)silane (3DMAS)", "HNMe₂, dimethylamine"], "structure_from": "r²SCAN+rVV10 in our DFT code relaxed it, after a search with a learned potential. In that functional the step's energy is -0.49 eV, where a negative one is downhill. That doesn't show that the step occurs, and the product may have lower forms.", "series": ["Core levels after a step on several surfaces: SiH(NMe₂)₃ binds at X–H and loses NMe₂ as HNMe₂, changing the surface", "Core levels after a step on β-Si₃N₄(0001) with 6.0 NH₂ and 6.0 NH per nm²: SiHL₃ binds at N–H and loses L as HL, changing the ligand L", "Core levels after a step on β-Si₃N₄(0001) with 6.0 NH₂ and 6.0 NH per nm²: a precursor of Si binds at N–H and loses NMe₂ as HNMe₂, changing the rest of the precursor", "Core levels after a step on β-Si₃N₄(0001) with 6.0 NH₂ and 6.0 NH per nm²: SiH(NMe₂)₃ binds at N–H and loses L as HL, changing which ligand L reacts", "Core levels after a step on β-Si₃N₄(0001) with 6.0 NH₂ and 6.0 NH per nm²: SiH(NMe₂)₃ loses one NMe₂ after another, the first as it arrives from the gas, changing the number of ligands already lost"], "slab": "The slab was cut from the bulk crystal, with five atomic planes. Its lowest layers are held at the bulk's places, and their cut bonds are capped with H. Its top was annealed with the learned potential PET-MAD-S 1.6, and r²SCAN+rVV10 then chose among several forms. Here its cell has 46 Si, 71 N, 57 H and 4 C in all, on 1.50 nm², which makes 0.67 of the added species per nm². The crystal's own narrow channels run straight through the slab, to its held back.", "definition": "A binding energy is the energy that takes one electron out of that atom's core shell, with the other electrons relaxed and the nuclei held, as in the main line of an X-ray photoelectron spectrum (XPS). It counts from the clean face's vacuum level, with the substrate's own lines held where they are on the clean face, as spectra are aligned in practice. A measured spectrum counts from the sample's Fermi level, and so lies several eV lower, so it's the distances between the lines here, the substrate's included, that compare with one. A shift is this line less the other, so that a positive one is a higher binding energy. Its initial-state part is the change in the depth of the shell's Kohn–Sham level without a hole, and its final-state part is the rest, which is negative where the hole is better screened. Satellites, multiplets and vibrations are left out.", "method": "Plane-wave PAW DFT in VASP 6.6.1, in r²SCAN, HSE06 and PBEsol, all on that one structure, with a cutoff of 450 eV, real-space projectors, Gaussian smearing of 0.05 eV, the Γ point, and the Coulomb kernel cut off across the vacuum. The PAW files are Si_GW, N_GW, H and C. Each energy is the difference of two self-consistent total energies, with and without the hole (ΔSCF). The hole is spherical and has no spin, and the rest of the core is frozen. The runs have no spin. The electron leaves the slab. Our own classical correction turns the thin slab, with a hole in every cell, into a thick solid with one hole. It treats the hole as a charge in a layered dielectric (after Komsa and Pasquarello, Phys. Rev. Lett. 110, 095505, 2013), whose permittivity is the slab's own answer to a field in r²SCAN. With a hole the bands' fillings are held, with few or no empty bands, so VASP's warnings of too few bands and of their order are expected. The energy is minimised until a step gains under 3 meV, or for at most 16 steps (twice, if those still gain over 30), in PBEsol from the ground state's orbitals, and then in each other functional from the last one's. That aims at the state which grows out of the ground state, though where the hole pulls an empty level down, electrons can drift into it. Charges are Bader's, from critic2, and count the hole's own. They're only a rough guide to a shift, since a hole makes its atom's basin swell, and the border between two atoms of one element moves easily. So a species' gain of Bader electrons overstates what the hole draws from the slab, most of all where its atom is bonded to the surface. A bond here is a distance within about 0.4 Å of the sum of two covalent radii. For H that is 0.3 Å, so a line's fragment may be named without an H that bridges to the surface.", "scale": "The calculation gives only differences, so each functional is made to match one measured line of each element, which no shift depends on: Si 2p3/2 at 107.1 eV in SiH4 gas (our estimate from the 107.3 eV that Ozaki et al., 2016 give for Si 2p, which we take for the doublet's centre); N 1s at 405.52 eV in NH3 gas (as given by Jana and Herbert, 2023); C 1s at 290.84 eV in CH4 gas (as given by Wang and Chong, 2025).", "known_errors": "Our lab check was on OH, water and small molecules on oxides, half of them on TiO₂. r²SCAN missed 14 measured shifts between two lines of one element in one sample by 0.30 eV on average, or 11% of their mean size (HSE06 by 0.31 eV and PBEsol by 0.29 eV), and by 1.1 at most, and had the right sign in 14 of the 14 of 0.2 eV or more. It missed 4 distances between lines of unlike elements by 0.34 eV on average, or 0.16% (HSE06 by 0.26 eV and PBEsol by 0.53 eV), and by 0.5 at most. That met our own marks. It had no case like this one, with such a species on this sort of substrate, so these values' errors may be larger. On the molecules by which we chose the PAW files, r²SCAN's shifts differed on average from those of all-electron PySCF, whose whole core relaxes, by 0.18 eV for Si (7%; 6 molecules; 0.11 eV in the final-state part alone), 0.04 eV for N (1%; 8 molecules; 0.02 eV in the final-state part alone) and 0.05 eV for C (1%; 10 molecules; 0.03 eV in the final-state part alone). In tests on a few insulators and semiconductors, a line moved by 0.03 eV on average and 0.16 at most with the holes twice as far apart, at the same coverage (21 holes, in PBEsol); by 0.03 eV on average and 0.10 at most with a thicker slab (9 holes, in PBEsol); by 0.01 eV on average and 0.08 at most with a finer k-mesh (15 holes, in PBEsol); by 0.03 eV on average and 0.13 at most with a cutoff of 600 eV and exact projectors (9 holes, in r²SCAN). Between our thin slabs of one compound, the distance of the substrate's own lines from each other varies by up to about 0.4 eV (0.7 in SrTiO₃). No shift of a surface species from a free molecule was checked against measurements, and such a one also has the error of the face's vacuum level. The lines are for this coverage, and include the field of the species in the other cells. In three PBEsol tests outside metals, a quarter of the coverage moved a line by 0.14 to 0.37 eV, or 14 to 27% of the species' change to the vacuum level. A line also depends on its structure: bonds 0.02 Å shorter moved one molecule's Hf 4f by 0.22 eV.", "substrate": {"about": "Its own lines are of a hole on one atom near the clean slab's middle, which is only 4 Å under its outermost atoms, moved by their initial-state shifts to the mean of that element's atoms there.", "binding_energy_eV": {"Si 2p3/2": {"r²SCAN": 104.67, "HSE06": 104.68, "PBEsol": 104.55}, "N 1s": {"r²SCAN": 400.42, "HSE06": 400.44, "PBEsol": 400.55}}, "standard_deviation_of_those_atoms'_levels_in_r²SCAN_eV": {"Si": 0.05, "N": 0.1}, "electronic_permittivity_in_the_slab's_middle_in_r²SCAN": 4.1, "change_of_the_vacuum_level_from_the_clean_face's_in_r²SCAN_eV": 0.07}, "lines": [{"line": "Si 2p3/2", "atom": "Si1", "which_is": "Si in C4H13N2Si, bonded to H and 2 N, and to N of the surface", "atoms_like_it_with_itself": 1, "bond_lengths_ang": {"H": [1.49], "N": [1.72, 1.72], "surface N": [1.71]}, "height_over_the_clean_face's_outermost_heavy_atom_ang": 1.6, "binding_energy_eV": {"r²SCAN": 105.12, "HSE06": 105.14, "PBEsol": 105.01}, "shifts": [{"from": "the substrate's own line", "eV": {"r²SCAN": 0.45, "HSE06": 0.47, "PBEsol": 0.46}, "initial-state_part_in_r²SCAN_eV": 0.05, "final-state_part_in_r²SCAN_eV": 0.4}, {"from": "free SiH(NMe2)3's Si bonded to H and 3 N", "eV": {"r²SCAN": -1.04, "HSE06": -1.06, "PBEsol": -1.08}, "initial-state_part_in_r²SCAN_eV": -0.1, "final-state_part_in_r²SCAN_eV": -0.94}], "in_r²SCAN": {"bader_charge_without_and_with_the_hole_e": [2.99, 2.77], "species'_gain_of_bader_electrons_with_the_hole": 0.32, "correction_for_the_hole's_images_already_included_eV": 2.38}}, {"line": "N 1s", "atom": "N2", "which_is": "N in C4H13N2Si, bonded to 2 C and Si", "atoms_like_it_with_itself": 2, "bond_lengths_ang": {"C": [1.45, 1.45], "Si": [1.72]}, "height_over_the_clean_face's_outermost_heavy_atom_ang": 2.6, "binding_energy_eV": {"r²SCAN": 402.66, "HSE06": 402.67, "PBEsol": 402.78}, "shifts": [{"from": "the substrate's own line", "eV": {"r²SCAN": 2.24, "HSE06": 2.23, "PBEsol": 2.23}, "initial-state_part_in_r²SCAN_eV": 1.4, "final-state_part_in_r²SCAN_eV": 0.84}, {"from": "free SiH(NMe2)3's N bonded to 2 C and Si", "eV": {"r²SCAN": -1.09, "HSE06": -1.12, "PBEsol": -1.13}, "initial-state_part_in_r²SCAN_eV": -0.25, "final-state_part_in_r²SCAN_eV": -0.84}], "in_r²SCAN": {"bader_charge_without_and_with_the_hole_e": [-1.55, -1.32], "species'_gain_of_bader_electrons_with_the_hole": 0.11, "range_of_the_like_atoms'_initial-state_shifts_from_this_one_eV": [0.0, 0.19], "correction_for_the_hole's_images_already_included_eV": 2.51}}, {"line": "C 1s", "atom": "C3", "which_is": "C in C4H13N2Si, bonded to 3 H and N", "atoms_like_it_with_itself": 4, "bond_lengths_ang": {"H": [1.09, 1.1, 1.1], "N": [1.45]}, "height_over_the_clean_face's_outermost_heavy_atom_ang": 4.1, "binding_energy_eV": {"r²SCAN": 290.24, "HSE06": 290.24, "PBEsol": 290.19}, "shifts": [{"from": "free SiH(NMe2)3's C bonded to 3 H and N", "eV": {"r²SCAN": -0.89, "HSE06": -0.9, "PBEsol": -0.92}, "initial-state_part_in_r²SCAN_eV": -0.18, "final-state_part_in_r²SCAN_eV": -0.71}], "in_r²SCAN": {"bader_charge_without_and_with_the_hole_e": [0.41, -0.74], "species'_gain_of_bader_electrons_with_the_hole": 0.1, "range_of_the_like_atoms'_initial-state_shifts_from_this_one_eV": [-0.12, 0.17], "correction_for_the_hole's_images_already_included_eV": 2.67}}, {"line": "N 1s", "atom": "N4", "which_is": "surface N bonded to H and Si, and to Si of the species", "atoms_like_it_with_itself": 1, "bond_lengths_ang": {"H": [1.02], "Si": [1.73], "species Si": [1.71]}, "hydrogen_bonds": ["donated to N, 2.13 Å from the H"], "height_over_the_clean_face's_outermost_heavy_atom_ang": 0.1, "binding_energy_eV": {"r²SCAN": 401.41, "HSE06": 401.4, "PBEsol": 401.48}, "shifts": [{"from": "the substrate's own line", "eV": {"r²SCAN": 0.99, "HSE06": 0.97, "PBEsol": 0.93}, "initial-state_part_in_r²SCAN_eV": 0.56, "final-state_part_in_r²SCAN_eV": 0.43}], "in_r²SCAN": {"bader_charge_without_and_with_the_hole_e": [-2.01, -1.59], "correction_for_the_hole's_images_already_included_eV": 2.21}}], "agreement_of_the_functionals": {"shifts_whose_sign_they_agree_on": 6, "shifts_whose_sign_they_disagree_on": 0, "their_mean_span": "0.03 eV, or 3% of the shifts' mean size"}, "clean_face's_top_atoms'_binding_energies_in_r²SCAN_eV": ["N bonded to 2 H and Si, 0.0 Å deep: 402.16", "Si bonded to 4 N, 1.4 Å deep: 104.83", "N bonded to H and 2 Si, 1.5 Å deep: 400.95", "N bonded to 3 Si, 1.2 Å deep: 400.59", "Si bonded to 4 N, 2.9 Å deep: 104.71", "N bonded to 3 Si, 2.9 Å deep: 400.64"], "structure": {"about": "In Å, with z along the outward normal. The atoms with lines are numbered, and the rest of the species and the slab's nearest atoms follow.", "cell_ang": [[13.158, 0.0, 0.0], [-6.579, 11.395, 0.0], [0.0, 0.0, 24.0]], "atoms": ["Si1 0.00 0.00 0.00", "N2 0.13 -1.38 1.02", "C3 -0.01 -1.27 2.46", "N4 -0.36 -0.59 -1.56", "H 1.25 0.81 -0.02", "C -2.52 0.65 0.89", "N -1.15 1.09 0.68", "C -0.78 2.22 1.50", "H -2.69 -0.30 0.37", "H -3.24 1.38 0.52", "H -2.73 0.48 1.96", "H -1.42 3.09 1.29", "H 0.25 2.51 1.31", "H -0.88 2.01 2.58", "C 0.89 -2.55 0.63", "H -0.60 -0.39 2.72", "H 0.97 -1.19 2.97", "H -0.52 -2.15 2.87", "H 1.08 -2.55 -0.44", "H 1.87 -2.59 1.13", "H 0.36 -3.47 0.89", "H -0.59 -1.58 -1.62", "Si -0.79 0.25 -3.01", "H 1.62 2.66 -0.78", "H -3.59 -0.61 -1.53", "H 0.64 -3.14 -2.46", "H -1.74 2.64 -0.83", "H 1.89 -0.14 -2.40", "H 1.61 -4.99 -0.77", "N 2.04 -4.66 -1.63", "H -4.97 -1.16 -0.76", "N -0.13 1.83 -2.86", "N -4.57 -0.83 -1.63", "N -2.49 0.46 -3.11", "N 2.02 3.01 -1.64", "H -1.68 -4.67 -0.76", "N -0.14 -3.04 -3.10", "N -0.38 -0.59 -4.48", "H 3.02 -4.47 -1.50", "N -2.17 3.10 -1.62", "H 3.77 0.11 -1.45", "H -2.83 1.14 -2.43", "H -2.81 3.84 -1.38", "N 2.24 0.50 -3.11", "Si 1.57 2.07 -3.03"]}, "run_times": ["the ground state of a slab in VASP, in PBEsol and then r²SCAN and then HSE06, with its answer to a field (178 atoms): 1,743 s on 16 vCPUs (AMD EPYC).", "a core hole of a slab in VASP, in PBEsol and then r²SCAN and then HSE06, 4 runs (178 atoms): 686 to 1,505 s each on 16 vCPUs (AMD EPYC, Intel Xeon)."]}